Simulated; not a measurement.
{"formula": "CaAu10In", "space_group": "Pmmm", "property": "electric field gradients and quadrupole couplings", "method": {"name": "r²SCAN", "program": "dft", "known_error": "These runs use's own PAW data, which differ from the ground state's."}, "notes": ["The gradients are for atoms at rest. Vzz is the tensor's principal value of largest size. A coupling is the size of eQVzz/h, for the isotope's tabulated quadrupole moment Q (Stone, IAEA, INDC(NDS)-0833, 2021). A site's number counts its element's sites in the structure's order.", "Spin–orbit coupling is left out, which can move the gradients at and beside Au and In. In our tests it moved some heavy elements' by next to nothing, and Bi's in Bi₂Se₃ by over half."], "caution": "Some of these results are doubtful; see the notes after them.", "values": {"sites": {"Ca": {"Vzz_1e21_V_per_m2": 2.1, "asymmetry": 0.42, "isotope": "43Ca", "quadrupole_coupling_size_MHz": 2.07, "highest_NQR_line_MHz": 0.435}, "Au1": {"Vzz_1e21_V_per_m2": 28.6, "asymmetry": 0.74, "Vzz_axis": "along b", "isotope": "197Au", "quadrupole_coupling_size_MHz": 378, "highest_NQR_line_MHz": 206}, "Au2": {"Vzz_1e21_V_per_m2": -24.7, "asymmetry": 0.51, "Vzz_axis": "along c", "isotope": "197Au", "quadrupole_coupling_size_MHz": 327, "highest_NQR_line_MHz": 170}, "Au3": {"Vzz_1e21_V_per_m2": -22.3, "asymmetry": 0.08, "Vzz_axis": "along a", "isotope": "197Au", "quadrupole_coupling_size_MHz": 295, "highest_NQR_line_MHz": 148}, "Au4": {"Vzz_1e21_V_per_m2": -23.1, "asymmetry": 0.36, "Vzz_axis": "along a", "isotope": "197Au", "quadrupole_coupling_size_MHz": 305, "highest_NQR_line_MHz": 156}, "Au5": {"Vzz_1e21_V_per_m2": 26.7, "asymmetry": 0.83, "Vzz_axis": "at 62° to its shortest bond (to Au)", "isotope": "197Au", "quadrupole_coupling_size_MHz": 353, "highest_NQR_line_MHz": 196}, "In": {"Vzz_1e21_V_per_m2": 13.8, "asymmetry": 0.3, "isotope": "115In", "quadrupole_coupling_size_MHz": 257, "highest_NQR_line_MHz": 42.5}}}, "structure": {"cell": {"a": 4.658, "b": 5.61, "c": 9.476}, "sites": [["Ca", "1a", 0, 0, 0], ["Au", "1d", 0.5, 0, 0.5], ["Au", "1f", 0.5, 0.5, 0], ["Au", "2q", 0, 0, 0.3362], ["Au", "2r", 0, 0.5, 0.1805], ["Au", "4v", 0.5, 0.243, 0.2422], ["In", "1g", 0, 0.5, 0.5]], "relaxed_in": "r²SCAN", "starting_structure": "a calculated one from the Alexandria database"}, "ground_state": {"method": "r²SCAN", "program": "dft", "energy_above_hull_meV_per_atom": 54, "magnetic_order": "none"}, "notes_on_the_results": {"notes": ["By Löwdin's projections in the DFT code, Au1's d orbitals hold 9.75 electrons, and dxy + dx²−y² − (dxz + dyz)/2 − dz² is −0.05, with z along the axis of Vzz; Au2's d orbitals hold 9.73 electrons, and dxy + dx²−y² − (dxz + dyz)/2 − dz² is +0.05, with z along the axis of Vzz; Au5's d orbitals hold 9.74 electrons, and dxy + dx²−y² − (dxz + dyz)/2 − dz² is −0.04, with z along the axis of Vzz. These counts move charge from anions to cations, so they compare only between sites with like neighbours, and to about 0.03 electron. A positive imbalance makes Vzz more positive, but uneven p orbitals, which aren't counted, often outweigh it.", "The gradient at Au1, Au2, Au3, Au4 and Au5 is less sure than the known error says. Those of linear gold(I) were 11 to 38% too small, and those of square-planar gold(III) up to 1.9 mm/s off, most of all where the measured one is near zero.", "At Ca and In, a coarser mesh of k-points may change the gradient by up to a quarter, or by 0.04 × 10²¹ V/m² where it is small.", "Where the asymmetry is near 1, Vzz's sign and axis say little."]}, "run_times": {"this_property": ["r²SCAN single point with electric field gradients (12 atoms, 792 k-points): 99 s on 4 vCPUs (Intel Xeon).", "r²SCAN single point with electric field gradients on a coarser k-mesh as a check (12 atoms, 378 k-points): 52 s on 4 vCPUs (Intel Xeon).", "r²SCAN single point (12 atoms, 378 k-points): 22 s on 16 vCPUs (Intel Xeon).", "Together these used 16 vCPU-minutes."]}}